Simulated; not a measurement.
{"formula": "LuGa(BO3)2", "space_group": "R-3", "property": "spin–orbit splittings at the band edges", "method": {"name": "r²SCAN with spin–orbit coupling", "program": "dft", "known_error": "In our tests on 11 semiconductors with no atom heavier than tellurium, r²SCAN's split-off energies were typically 5% under the measured ones (in Carrier and Wei, arXiv:cond-mat/0403409), while its gaps are usually too narrow, and its spin splittings have had only one test against measurement (Sakano et al., arXiv:1205.3005)."}, "notes": ["The bands, and so the gap, were made self-consistent with spin–orbit coupling, with no atom moved.", "The crystal has an inversion, which with time reversal keeps every level twofold, so no band's spins are split.", "r²SCAN puts lutetium's filled 4f level too high, so it may form the valence top here or mix into it, where a real crystal's doesn't.", "Coordinates of k are in the reciprocal axes of the conventional cell.", "The remaining notes are on the crystal's structure and ground state.", "The gap in r²SCAN is typically 20 to 30% too narrow, by our tests."], "structure": {"cell": {"a": 4.729, "c": 15.267}, "sites": [["Lu", "3a", 0, 0, 0], ["Ga", "3b", 0, 0, 0.5], ["B", "6c", 0, 0, 0.2407], ["O", "18f", 0.0256, 0.303, 0.2436]], "relaxed_in": "r²SCAN", "starting_structure": "a calculated one, made by putting other elements into a structure from the Materials Project or the Crystallography Open Database and relaxing it with the learned potential PET-OMat"}, "values": {"r²SCAN_gap_without_the_coupling_eV": 5.64, "r²SCAN_gap_with_the_coupling_eV": 5.61, "valence_top_at": "zone-boundary point k = (0.5, 0, 0.5)", "conduction_bottom_at": "Γ", "valence_spin_splitting_meV": 0, "valence_spin_splitting_coefficient_α_eV_Å": 0, "conduction_spin_splitting_meV": 0, "conduction_spin_splitting_coefficient_α_eV_Å": 0}, "ground_state": {"method": "r²SCAN", "program": "dft", "energy_above_hull_meV_per_atom": 4, "magnetic_order": "none"}, "notes_on_the_results": {"notes": ["Without the coupling, neither edge is a threefold level that lies clear of the other bands, so no split-off energy is given."]}, "run_times": {"this_property": ["r²SCAN+SOC single point with band energies (10 atoms, 100 k-points, with a search for the band edges over many further k-points): 5 s on 16 vCPUs (AMD EPYC)."]}}